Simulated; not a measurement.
{"formula": "Au4SiBi", "space_group": "Cmcm", "property": "Bader charges", "method": {"name": "r²SCAN, with Bader's analysis of the density", "program": "our DFT code", "known_error": "In our tests on over 100 crystals, our DFT code's and VASP's mean charges of an element differed by 0.01 e in the median, and by about 0.3 e at most, in perchlorates, where our DFT code's match a calculation with all the electrons."}, "notes": ["Sites are numbered by element in the order of the structure's list, and are given only where an element's atoms differ by 0.05 e or more.", "A Bader charge is not an oxidation state: in a salt it's usually smaller, and in an alloy it also counts how the atoms share the space.", "Our own script averages the atoms' charges, and gives any maximum of the density on a bond between two like atoms of a non-metal or metalloid to those atoms.", "Electrons between the atoms, as in an electride, count as an atom's unless the density has a maximum there.", "The values leave out spin–orbit coupling."], "structure": {"cell": {"a": 4.5, "b": 19.978, "c": 5.623}, "sites": [["Au", "4a", 0, 0, 0], ["Au", "4c", 0, 0.4423, 0.25], ["Au", "8f", 0, 0.2074, 0.0026], ["Si", "4c", 0, 0.8917, 0.25], ["Bi", "4c", 0, 0.6384, 0.25]], "relaxed_in": "r²SCAN", "starting_structure": "a calculated one from the Alexandria database"}, "values": {"mean_charges_e": {"Au": -0.45, "Si": 1.04, "Bi": 0.76}, "charges_of_unlike_sites_e": {"Au1": -0.31, "Au2": -0.55, "Au3": -0.47}, "mean_basin_volumes_Å3": {"Au": 22.4, "Si": 11.9, "Bi": 24.9}}, "ground_state": {"method": "r²SCAN", "program": "our DFT code", "energy_above_hull_meV_per_atom": 72, "magnetic_order": "none"}, "notes_on_the_results": {"notes": ["The remaining notes are on the crystal's structure and ground state.", "Spin–orbit coupling takes the ground state's density of states at the Fermi level from 0.30 to 0.36 per eV per atom."]}, "run_times": {"this_property": ["Our DFT code, r²SCAN single point with Bader charges (12 atoms, 384 k-points): 10 s on 16 vCPUs (AMD EPYC)."]}}